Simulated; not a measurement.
{"formula": "Sr2MgGe2O7", "space_group": "P-42_1m", "property": "band gap under pressure", "method": {"name": "r²SCAN, from cells of slightly less and more volume with the shape and atoms relaxed, at 0 K", "program": "dft", "known_error": "In our tests of r²SCAN on nine mostly stiff crystals without moments, the gap's dE/d ln V was on average 1.0 eV from the measured one and its dE/dP 7 meV per GPa, though a soft crystal's error per GPa can be many times that."}, "notes": ["The remaining notes are on the crystal's structure and ground state.", "The gap in r²SCAN is typically 20 to 30% too narrow, by our tests."], "values": {"gap_slope_with_pressure_meV_per_GPa": 40.1, "gap_slope_with_log_volume_eV": -3.36, "least_direct_gap_slope_with_log_volume_eV": -2.85, "hydrostatic_bulk_modulus_GPa": 83.9}, "structure": {"cell": {"a": 8.175, "c": 5.318}, "sites": [["Sr", "4e", 0.1652, 0.6652, 0.4917], ["Mg", "2a", 0, 0, 0], ["Ge", "4e", 0.3572, 0.8572, 0.0505], ["O", "2c", 0, 0.5, 0.817], ["O", "4e", 0.3615, 0.8615, 0.7261], ["O", "8f", 0.0816, 0.1783, 0.7949]], "relaxed_in": "r²SCAN", "starting_structure": "a calculated one from the Materials Project"}, "ground_state": {"method": "r²SCAN", "program": "dft", "energy_above_hull_meV_per_atom": 0, "band_gap_eV": 4.38, "magnetic_order": "none"}, "notes_on_the_results": {"notes": ["With 2% less and more volume (steps of 0.02 in ln V), and the shape and atoms relaxed, the pressure changes by +1.75 and −1.61 GPa, which is a bulk modulus of 83.9 GPa. Each 1% of volume changes a by 0.32% and c by 0.36%.", "The r²SCAN gap changes by +65 meV when squeezed and by −69 meV when stretched, so dE/d ln V is −3.36 eV and dE/dP is 40.1 meV per GPa.", "The least direct gap changes by +55 meV when squeezed and by −59 meV when stretched, so its dE/d ln V is −2.85 eV and its dE/dP is 34.0 meV per GPa."]}, "run_times": {"this_property": ["r²SCAN relaxation in a fixed cell, 5 runs (24 atoms, 175 k-points): from 20 s (2 steps) to 41 s (5 steps) on 16 vCPUs (AMD EPYC), summing to 2.5 min.", "r²SCAN single point with band energies (24 atoms, 24 k-points, bands at 32 k-points): 13 s on 16 vCPUs (AMD EPYC).", "r²SCAN single point with band energies, 2 runs (24 atoms, 24 k-points, bands at 20 k-points): 27 to 28 s each on 4 vCPUs (AMD EPYC).", "Together these used 47 vCPU-minutes."]}}